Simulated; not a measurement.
{"formula": "Y2NiF8", "space_group": "C2/m", "property": "refractive index and optical absorption", "method": {"name": "r²SCAN+U by independent particles, moved to HSE06's gap, without excitons, local fields, phonons or spin–orbit coupling", "program": "dft", "known_error": "We have no test on magnets, and in our tests on 54 other crystals with direct gaps over 1.2 eV, it missed the refractive index measured below the gap by 3% on average."}, "notes": ["In a magnet one shift for all transitions is crude, and those within an ion's own shell, which colour many such crystals, are missing.", "The onsets share the error of HSE06's gap. In our tests on 44 magnetic insulators of 3d metals, HSE06 missed the measured gap, mostly an edge of absorption, by 0.7 eV on average, and was usually too wide.", "The remaining notes are on the crystal's structure and ground state.", "In our tests on five chlorides and bromides, the gap in r²SCAN with a U was up to 1.5 eV too narrow. We have tested no fluoride, whose gap may be several eV too narrow.", "r²SCAN+U can choose the wrong magnetic order, or give one to a crystal that really has none."], "caution": "Some of these results are doubtful; see the notes after them.", "values": {"refractive_index_at_long_wavelengths": 1.53, "electronic_permittivity": 2.33, "refractive_index_at_589_nm": 1.54, "refractive_index_at_589_nm_by_polarisation": {"perpendicular to the ab plane": 1.51, "along b": 1.53, "along a": 1.56}, "birefringence_at_long_wavelengths": 0.048, "birefringence_at_589_nm": 0.05, "abbe_number": 86, "onset_of_direct_absorption_at_1_per_μm_eV": 6.9, "onset_above_band_gap_eV": 0.57, "onset_of_direct_absorption_at_10_per_μm_eV": 8.66, "direct_absorption_at_589_nm_per_μm": 0, "efficiency_of_an_ideal_solar_cell_0.5_μm_thick_by_direct_absorption_percent": 0.0}, "structure": {"cell": {"a": 9.441, "b": 7.047, "c": 4.543, "beta": 108.94}, "sites": [["Y", "4i", 0.3243, 0, 0.6192], ["Ni", "2a", 0, 0, 0], ["F", "4i", 0.1325, 0, 0.7566], ["F", "4i", 0.4197, 0, 0.2002], ["F", "8j", 0.1462, 0.1923, 0.2644]], "relaxed_in": "r²SCAN+U (U = 2.4 eV on Ni)", "starting_structure": "a calculated one from the Alexandria database"}, "ground_state": {"method": "r²SCAN+U", "program": "dft", "energy_above_hull_meV_per_atom": 49, "magnetic_order": "antiferromagnetic", "kind_of_order_is_decided_in_this_method": false}, "notes_on_the_results": {"notes": ["Every transition is moved up by 1.10 eV, which makes the least direct gap 6.35 eV, as in HSE06. That is also its band gap, to within 0.02 eV.", "The transition across r²SCAN+U's least direct gap is forbidden or nearly so: its Kane energy 2|p|²/m is under 0.01 eV. No transition at that point up to 3.0 eV higher has a mean Kane energy of 1 eV.", "Direct absorption that is under 1 per μm, but can still matter in a thick piece, begins at the least direct gap of 6.35 eV.", "Some polarisation reaches 1 per μm at 6.52 eV, but from 6.97 to 7.14 eV none does, and only at 7.99 eV do they all. The first polarisation lies at 53° from a and the last along b, 90° apart. In between, the strongest absorption falls back to 0.00 per μm, at 7.02 eV.", "Up to 13 eV, the mean ε₂, smoothed, has a peak of 3.7 at 12.0 eV.", "A weaker band lies below the main absorption, and the onset at 1 per μm may be either's.", "The remaining notes are on the crystal's structure and ground state.", "The magnetic order is undecided, since the lowest states are too close to rank with confidence.", "The gap depends on the order: in r²SCAN+U and on the same k-points, another state, with a net moment of 2.0 μB per formula unit, has a gap that is 0.06 eV narrower."]}, "run_times": {"this_property": ["HSE06 single point with band energies (22 atoms, 16 k-points, bands at 8 k-points, spin-polarised): 2.4 min on 16 vCPUs (Intel Xeon).", "r²SCAN+U single point with independent-particle optics, 2 runs (22 atoms, 128 k-points, spin-polarised): 41 s (1 k-point for the optics, 71 empty bands) and 17 min (93 empty bands) on 16 vCPUs (AMD EPYC).", "Together these used 5.4 vCPU-hours."]}}